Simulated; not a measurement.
{"formula": "Ca2Cu4Ga3Ge", "space_group": "P-4m2", "property": "plasma frequency and Fermi velocity", "method": {"name": "r²SCAN", "program": "The DFT code and BoltzTraP2 26.3.1", "known_error": "In our tests on 28 metals, its plasma frequencies missed the measured ones by 13% in the median and were mostly too high, most of all in the magnets Fe and FeSn, at 1.7 and 2.6 times the measured."}, "notes": ["BoltzTraP2 interpolated the bands from 720 irreducible k-points. The sums over the Fermi surface are at 300 K, without spin–orbit coupling. The plasma frequency is Drude's, unscreened. All electrons are taken to have one mean free path λ, which isn't calculated. Correlations that make electrons heavier are left out."], "structure": {"cell": {"a": 4.166, "c": 10.037}, "sites": [["Ca", "2g", 0, 0.5, 0.2492], ["Cu", "1a", 0, 0, 0], ["Cu", "1b", 0.5, 0.5, 0], ["Cu", "2g", 0, 0.5, 0.6342], ["Ga", "1c", 0.5, 0.5, 0.5], ["Ga", "2g", 0, 0.5, 0.8768], ["Ge", "1d", 0, 0, 0.5]], "relaxed_in": "r²SCAN", "starting_structure": "a calculated one from the Alexandria database"}, "values": {"plasma_frequency_eV": 5.37, "rms_fermi_velocity_1e5_m_per_s": 7.2, "resistivity_times_mean_free_path_1e-16_ohm_m2": 13.0, "lowest_plasma_frequency_eV": 2.65, "highest_plasma_frequency_eV": 6.3, "resistivity_times_mean_free_path_along_best_axis_1e-16_ohm_m2": 9.52, "resistivity_times_mean_free_path_along_worst_axis_1e-16_ohm_m2": 46.7}, "ground_state": {"method": "r²SCAN", "program": "dft", "energy_above_hull_meV_per_atom": 52, "magnetic_order": "none"}, "notes_on_the_results": {"notes": ["The plasma frequency is 6.30 eV in the ab plane and 2.65 along c, with a root mean square of 5.37. On their own k-mesh, these sums have 0.37 states per eV and atom at the Fermi level.", "The resistivity times λ is 9.52 × 10⁻¹⁶ Ω m² in the ab plane and 46.7 along c, with a harmonic mean of 13.0."]}, "run_times": {"this_property": ["r²SCAN single point with band energies (10 atoms, 256 k-points, bands at 56 k-points): 20 s on 4 vCPUs (AMD EPYC).", "r²SCAN single point with band energies, 6 runs (10 atoms, 256 k-points): from 14 s (bands at 126 k-points) to 38 s (bands at 320 k-points) on 16 vCPUs (AMD EPYC), summing to 2.8 min.", "BoltzTraP2, band interpolation and Boltzmann transport, 4 runs (10 atoms, 7 bands): from 6 s (56 irreducible k-points) to 10 s (720 irreducible k-points) on 4 vCPUs (AMD EPYC), summing to 34 s.", "Together these used 49 vCPU-minutes."]}}